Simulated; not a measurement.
{"formula": "VZnGa2", "space_group": "I-4m2", "property": "magnetic ground state among collinear orders", "method": {"name": "r²SCAN", "program": "dft", "known_error": "On metals of V to Ni other than oxides and halides in our tests, it told rightly whether a magnet has a net moment or is an antiferromagnet in 82 of 96, made strong magnets' net moments 14% too large on average, and gave moments to 13 of 22 that have no magnetic order."}, "notes": ["The moments are spins alone, and a site's is that within a sphere whose radius is about 0.4 of its atom's shortest bond.", "A label such as Ga1 counts that element's sites, in the structure's order.", "Moments that are too large can reverse the polarisation's sign, as they do in iron.", "In our tests r²SCAN made most magnetic metals' net moments too large, a few by over half. A weak moment can be several times too large, and even a large one may not be real."], "caution": "Some of these results are doubtful; see the notes after them.", "values": {"magnetic_order": "ferromagnetic", "kind_of_order_is_decided_in_this_method": true, "net_moment_μB_per_formula_unit": 1.01, "magnetisation_T": 0.2, "site_moments_μB": {"V": 1.05, "Ga1": -0.05, "Ga2": -0.04}, "spin_polarisation_at_fermi_level_percent": -95, "list_of_orders": [{"order": "parallel spins", "energy_meV_per_magnetic_atom": 0}, {"order": "spins opposed in half of the V–V pairs at 3.68 Å and half at 4.99 Å", "energy_meV_per_magnetic_atom": 12.1}, {"order": "spins opposed in half of the V–V pairs at 3.68 Å and 1/4 at 4.99 Å", "energy_meV_per_magnetic_atom": 17.0}, {"order": "spins opposed in none of the V–V pairs at 3.68 Å and all at 4.99 Å (0.8 μB on V)", "energy_meV_per_magnetic_atom": 29}, {"order": "spins opposed in all of the V–V pairs at 3.68 Å and half at 4.99 Å", "energy_meV_per_magnetic_atom": 38}]}, "structure": {"cell": {"a": 3.677, "c": 8.52}, "sites": [["V", "2a", 0, 0, 0], ["Zn", "2c", 0, 0.5, 0.25], ["Ga", "2b", 0, 0, 0.5], ["Ga", "2d", 0, 0.5, 0.75]], "relaxed_in": "r²SCAN", "starting_structure": "a calculated one from the Alexandria database"}, "ground_state": {"method": "r²SCAN", "program": "dft", "energy_above_hull_meV_per_atom": 87}, "notes_on_the_results": {"notes": ["By their coarse meshes of k-points, the list's energies can be several meV off.", "The polarisation is averaged over about 0.1 eV, and is negative since it favours the minority spin.", "This is the lowest state found from seven collinear starts. The list's distances and energies, per V, are from rougher runs with fewer k-points, on the structure relaxed from parallel spins. With the two compared states relaxed and with the full k-points, the best other state lies 11.4 meV per V higher. The list leaves out further states, from +36 up."]}}